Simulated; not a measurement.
{"formula": "GdZnGa", "space_group": "P6_3/mmc", "property": "magnetic ground state among collinear orders", "method": {"name": "r²SCAN", "program": "dft", "known_error": "On compounds whose moments are Gd's in our tests, it told rightly whether a magnet has a net moment or is an antiferromagnet in 74 of 88, and gave a net moment to 14 of the 68 antiferromagnets. Its competing phases and elements may have used one too. Put on one zero, their energies agreed within 0.13 meV per atom in nine of ten, but about one magnetic run in fifty ended in another state."}, "notes": ["The moments are spins alone, and a site's is that within a sphere whose radius is about 0.4 of its atom's shortest bond.", "A real form can lie above another if it is made at high pressure or temperature. DFT can also misrank two forms, as r²SCAN puts rutile above anatase, and hcp Co above bcc.", "r²SCAN can choose the wrong magnetic order in a metal."], "caution": "Some of these results are doubtful; see the notes after them.", "values": {"magnetic_order": "ferromagnetic", "kind_of_order_is_decided_in_this_method": true, "net_moment_μB_per_formula_unit": 7.43, "magnetisation_T": 1.41, "site_moments_μB": {"Gd": 7.2, "Ga": -0.03}, "spin_polarisation_at_fermi_level_percent": -1, "list_of_orders": [{"order": "parallel spins", "energy_meV_per_magnetic_atom": 0}, {"order": "spins opposed in none of the Gd–Gd pairs at 3.67 Å and 2/3 at 4.40 Å", "energy_meV_per_magnetic_atom": 8.9}, {"order": "spins opposed in half of the Gd–Gd pairs at 3.67 Å and none at 4.40 Å", "energy_meV_per_magnetic_atom": 24}, {"order": "spins opposed in half of the Gd–Gd pairs at 3.67 Å and 2/3 at 4.40 Å", "energy_meV_per_magnetic_atom": 25}, {"order": "spins opposed in all of the Gd–Gd pairs at 3.67 Å and 2/3 at 4.40 Å", "energy_meV_per_magnetic_atom": 31}]}, "structure": {"cell": {"a": 4.406, "c": 7.296}, "sites": [["Gd", "2a", 0, 0, 0], ["Zn", "2c", "1/3", "2/3", 0.25], ["Ga", "2d", "1/3", "2/3", 0.75]], "relaxed_in": "r²SCAN", "starting_structure": "a calculated one from the Materials Project"}, "ground_state": {"method": "r²SCAN", "program": "dft", "energy_above_hull_meV_per_atom": 19}, "notes_on_the_results": {"notes": ["By their coarse meshes of k-points, the list's energies can be several meV off.", "The polarisation is averaged over about 0.1 eV, and is negative since it favours the minority spin.", "The crystal lies 19 meV per atom above another structure of this formula, one built by analogy with a form of ErZnGa, in space group P6_3mc.", "This is the lowest state found from six collinear starts. The list's distances and energies, per Gd, are from rougher runs with fewer k-points, on the structure relaxed from parallel spins. With the two compared states relaxed and with the full k-points, the best other state lies 10.8 meV per Gd higher. The list leaves out further states, from +44 up."]}}